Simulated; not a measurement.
{"material": "amorphous Ga₀.₆Er₀.₄O₁.₀₉N₀.₂₇ on 4H-SiC", "family": "amorphous insulators on GaN and silicon carbide", "design": {"channel": "4H-SiC", "host": "Ga", "guest": "Er", "share": 0.4, "nitrogen": 0.2}, "what": "one periodic stack of amorphous Ga₀.₆Er₀.₄O₁.₀₉N₀.₂₇ and 4H-SiC(0001), with two interfaces", "formula": "Er18Ga27C120H24N15O57Si120", "method": "Quenched from the melt with the learned potential PET-MAD, and partly relaxed in r²SCAN (our DFT code) with the channel's inner planes held. The barriers use this stack's line-up, HSE06 edges for the channel, and dielectric-dependent PBE0 edges for the vibrating glass. The channel is two mirrored halves, whose backs are capped with hydrogen and face each other across a gap.", "check_against_measurements": {"summary": "Barriers for holes were compared with 18 photoemission values from three groups, mostly of simple oxides on GaN. A change of insulator within one group's values was 0.63 eV off, against 1.03 eV for predicting no change, but among the metal oxides alone it was hardly better than predicting no change. Barriers for electrons failed the same check (1.6 eV off, no better than no change), and oxynitrides, the interface's own dipole and the other properties are unchecked.", "properties": {"barrier for holes": {"bar": "missed, with an error in a change of 0.63 eV, where 0.5 was allowed and predicting no change gives 1.03", "least_change_taken_as_resolved": "0.65 eV"}}, "failed": {"barrier for electrons": "an error in a change of 1.63 eV, against a bar of 0.50 and 1.60 for predicting no change"}}, "known_limit": "Against 12 measured cases on GaN and SiC, ten of this method's conduction edges were within about 0.8 eV, as often high as low. MgO's was about 3 eV too low, and that of an oxide of Al and Ti 1.5 eV too high. So a change in the barrier for electrons between insulators was no better than predicting none. Where our DFT code holds a lanthanide's 4f shell in the core, it uses pslibrary's PAW files with an added f projector. That projector was set by agreement with VASP, so a repeat in VASP isn't wholly independent.", "caveats": ["The learned potential treated Er as Y. DFT has Er with its 4f shell in the core, so the edges leave out any 4f levels.", "By our own rule, a cell is partly crystallised if its cations' strongest Bragg peak is over half a perfect crystal's. Glassy ones have 0.15 to 0.4 of it, and some lie between.", "The hybrid's gaps of these glasses can miss those of real films by about 2 eV either way. Silica's is 9.9 eV against a measured 8.9 (Afanas'ev and Stesmans, 2000), and MgO's barriers on GaN are 2.3 eV for holes and 0.1 for electrons, against a measured 1.2 and 2.8 (Supardan and colleagues, 2019)."], "quench_ps": 13.8, "partly_crystallised": false, "strongest_bragg_peak_of_the_cations": 0.238, "barriers_ev": {"electrons": -0.968, "holes": 2.101}, "r2scan_gap_at_one_k_point_ev": 1.129, "largest_force_left_ev_angstrom": 0.367, "structure_from_learned_potential": {"lattice_angstrom": [[9.228, 5.328, 0.0], [-9.228, 5.328, 0.0], [0.0, 0.0, 46.331]], "sites_fractional": [["Si", 0.0021, 0.5022, 0.5922], ["Si", 0.1671, 0.835, 0.5907], ["Si", 0.0016, 0.0033, 0.5927], ["Si", 0.1643, 0.3342, 0.59], ["Si", 0.3353, 0.6704, 0.5912], ["Si", 0.3354, 0.1693, 0.5913], ["Si", 0.4991, 0.5018, 0.593], ["Si", 0.6664, 0.8343, 0.5926], ["Si", 0.5049, 0.0028, 0.5909], ["Si", 0.6656, 0.3361, 0.5907], ["Si", 0.8366, 0.6708, 0.5916], ["Si", 0.8373, 0.1698, 0.5925], ["C", 0.1671, 0.669, 0.5779], ["C", 0.3348, 0.0024, 0.5782], ["C", 0.1683, 0.168, 0.5781], ["C", 0.3345, 0.5014, 0.5782], ["C", 0.5022, 0.8356, 0.5776], ["C", 0.498, 0.3363, 0.5782], ["C", 0.666, 0.6664, 0.5791], ["C", 0.8341, 0.0008, 0.5789], ["C", 0.67, 0.1697, 0.5779], ["C", 0.8354, 0.5028, 0.5781], ["C", 0.0024, 0.8376, 0.5779], ["C", 0.0001, 0.3361, 0.5772], ["Si", 0.1663, 0.6668, 0.5372], ["Si", 0.3334, 0.0004, 0.5372], ["Si", 0.1668, 0.1665, 0.5372], ["Si", 0.334, 0.5003, 0.5373], ["Si", 0.5007, 0.8338, 0.5372], ["Si", 0.4993, 0.3342, 0.5372], ["Si", 0.666, 0.6662, 0.5378], ["Si", 0.8333, 0.0001, 0.5378], ["Si", 0.6677, 0.1671, 0.5374], ["Si", 0.834, 0.5005, 0.5375], ["Si", 0.0003, 0.8342, 0.5373], ["Si", 0.9995, 0.3338, 0.5371], ["C", 0.1667, 0.5, 0.5237], ["C", 0.3333, 0.8333, 0.5237], ["C", 0.1667, 1.0, 0.5237], ["C", 0.3333, 0.3333, 0.5237], ["C", 0.5, 0.6667, 0.5237], ["C", 0.5, 0.1667, 0.5237], ["C", 0.6667, 0.5, 0.5237], ["C", 0.8333, 0.8333, 0.5237], ["C", 0.6667, 1.0, 0.5237], ["C", 0.8333, 0.3333, 0.5237], ["C", 0.0, 0.6667, 0.5237], ["C", 0.0, 0.1667, 0.5237], ["Si", 0.1667, 0.5, 0.4828], ["Si", 0.3333, 0.8333, 0.4828], ["Si", 0.1667, 1.0, 0.4828], ["Si", 0.3333, 0.3333, 0.4828], ["Si", 0.5, 0.6667, 0.4828], ["Si", 0.5, 0.1667, 0.4828], ["Si", 0.6667, 0.5, 0.4828], ["Si", 0.8333, 0.8333, 0.4828], ["Si", 0.6667, 1.0, 0.4828], ["Si", 0.8333, 0.3333, 0.4828], ["Si", 0.0, 0.6667, 0.4828], ["Si", 0.0, 0.1667, 0.4828], ["C", 0.1667, 0.6667, 0.4692], ["C", 0.3333, 0.0, 0.4692], ["C", 0.1667, 0.1667, 0.4692], ["C", 0.3333, 0.5, 0.4692], ["C", 0.5, 0.8333, 0.4692], ["C", 0.5, 0.3333, 0.4692], ["C", 0.6667, 0.6667, 0.4692], ["C", 0.8333, 0.0, 0.4692], ["C", 0.6667, 0.1667, 0.4692], ["C", 0.8333, 0.5, 0.4692], ["C", 0.0, 0.8333, 0.4692], ["C", 0.0, 0.3333, 0.4692], ["Si", 0.1667, 0.6667, 0.4284], ["Si", 0.3333, 0.0, 0.4284], ["Si", 0.1667, 0.1667, 0.4284], ["Si", 0.3333, 0.5, 0.4284], ["Si", 0.5, 0.8333, 0.4284], ["Si", 0.5, 0.3333, 0.4284], ["Si", 0.6667, 0.6667, 0.4284], ["Si", 0.8333, 0.0, 0.4284], ["Si", 0.6667, 0.1667, 0.4284], ["Si", 0.8333, 0.5, 0.4284], ["Si", 0.0, 0.8333, 0.4284], ["Si", 0.0, 0.3333, 0.4284], ["C", 1.0, 0.5, 0.415], ["C", 0.1667, 0.8333, 0.415], ["C", 0.0, 0.0, 0.415], ["C", 0.1667, 0.3333, 0.415], ["C", 0.3333, 0.6667, 0.415], ["C", 0.3333, 0.1667, 0.415], ["C", 0.5, 0.5, 0.415], ["C", 0.6667, 0.8333, 0.415], ["C", 0.5, 1.0, 0.415], ["C", 0.6667, 0.3333, 0.415], ["C", 0.8333, 0.6667, 0.415], ["C", 0.8333, 0.1667, 0.415], ["Si", 1.0, 0.5, 0.3741], ["Si", 0.1667, 0.8333, 0.3741], ["Si", 0.0, 0.0, 0.3741], ["Si", 0.1667, 0.3333, 0.3741], ["Si", 0.3333, 0.6667, 0.3741], ["Si", 0.3333, 0.1667, 0.3741], ["Si", 0.5, 0.5, 0.3741], ["Si", 0.6667, 0.8333, 0.3741], ["Si", 0.5, 1.0, 0.3741], ["Si", 0.6667, 0.3333, 0.3741], ["Si", 0.8333, 0.6667, 0.3741], ["Si", 0.8333, 0.1667, 0.3741], ["C", 0.1667, 0.6667, 0.3605], ["C", 0.3333, 0.0, 0.3605], ["C", 0.1667, 0.1667, 0.3605], ["C", 0.3333, 0.5, 0.3605], ["C", 0.5, 0.8333, 0.3605], ["C", 0.5, 0.3333, 0.3605], ["C", 0.6667, 0.6667, 0.3605], ["C", 0.8333, 0.0, 0.3605], ["C", 0.6667, 0.1667, 0.3605], ["C", 0.8333, 0.5, 0.3605], ["C", 0.0, 0.8333, 0.3605], ["C", 0.0, 0.3333, 0.3605], ["H", 0.1667, 0.6667, 0.3374], ["H", 0.3333, 0.0, 0.3374], ["H", 0.1667, 0.1667, 0.3374], ["H", 0.3333, 0.5, 0.3374], ["H", 0.5, 0.8333, 0.3374], ["H", 0.5, 0.3333, 0.3374], ["H", 0.6667, 0.6667, 0.3374], ["H", 0.8333, 0.0, 0.3374], ["H", 0.6667, 0.1667, 0.3374], ["H", 0.8333, 0.5, 0.3374], ["H", 0.0, 0.8333, 0.3374], ["H", 0.0, 0.3333, 0.3374], ["Si", 0.9998, 0.5008, 0.999], ["Si", 0.1625, 0.8288, 0.9986], ["Si", 0.9962, 0.9976, 0.002], ["Si", 0.166, 0.3317, 0.0001], ["Si", 0.3314, 0.6654, 0.9995], ["Si", 0.3291, 0.1652, 0.9977], ["Si", 0.4967, 0.5023, 0.002], ["Si", 0.6674, 0.8387, 0.0012], ["Si", 0.4986, 0.0014, 0.9988], ["Si", 0.6636, 0.3379, 0.9967], ["Si", 0.8294, 0.6682, 0.9993], ["Si", 0.8312, 0.1696, 0.9974], ["C", 0.165, 0.6656, 0.0135], ["C", 0.3302, 0.9991, 0.0119], ["C", 0.1652, 0.1651, 0.0136], ["C", 0.3294, 0.4992, 0.0141], ["C", 0.4983, 0.8349, 0.0133], ["C", 0.4964, 0.3323, 0.0128], ["C", 0.6652, 0.6694, 0.0141], ["C", 0.8326, 0.0049, 0.0139], ["C", 0.6654, 0.1702, 0.0117], ["C", 0.8316, 0.5011, 0.0121], ["C", 0.9977, 0.8312, 0.0135], ["C", 0.9983, 0.3332, 0.0125], ["Si", 0.1663, 0.6664, 0.054], ["Si", 0.3328, 0.0, 0.0535], ["Si", 0.1671, 0.1666, 0.0543], ["Si", 0.3322, 0.4998, 0.0546], ["Si", 0.4995, 0.8338, 0.0541], ["Si", 0.4994, 0.3323, 0.0538], ["Si", 0.6668, 0.6672, 0.0546], ["Si", 0.8331, 0.0016, 0.0545], ["Si", 0.6667, 0.1676, 0.0533], ["Si", 0.8329, 0.4999, 0.0535], ["Si", 0.9998, 0.8324, 0.0543], ["Si", 0.9994, 0.3331, 0.0537], ["C", 0.1667, 0.5, 0.0678], ["C", 0.3333, 0.8333, 0.0678], ["C", 0.1667, 1.0, 0.0678], ["C", 0.3333, 0.3333, 0.0678], ["C", 0.5, 0.6667, 0.0678], ["C", 0.5, 0.1667, 0.0678], ["C", 0.6667, 0.5, 0.0678], ["C", 0.8333, 0.8333, 0.0678], ["C", 0.6667, 1.0, 0.0678], ["C", 0.8333, 0.3333, 0.0678], ["C", 0.0, 0.6667, 0.0678], ["C", 0.0, 0.1667, 0.0678], ["Si", 0.1667, 0.5, 0.1087], ["Si", 0.3333, 0.8333, 0.1087], ["Si", 0.1667, 1.0, 0.1087], ["Si", 0.3333, 0.3333, 0.1087], ["Si", 0.5, 0.6667, 0.1087], ["Si", 0.5, 0.1667, 0.1087], ["Si", 0.6667, 0.5, 0.1087], ["Si", 0.8333, 0.8333, 0.1087], ["Si", 0.6667, 1.0, 0.1087], ["Si", 0.8333, 0.3333, 0.1087], ["Si", 0.0, 0.6667, 0.1087], ["Si", 0.0, 0.1667, 0.1087], ["C", 0.1667, 0.6667, 0.1223], ["C", 0.3333, 0.0, 0.1223], ["C", 0.1667, 0.1667, 0.1223], ["C", 0.3333, 0.5, 0.1223], ["C", 0.5, 0.8333, 0.1223], ["C", 0.5, 0.3333, 0.1223], ["C", 0.6667, 0.6667, 0.1223], ["C", 0.8333, 0.0, 0.1223], ["C", 0.6667, 0.1667, 0.1223], ["C", 0.8333, 0.5, 0.1223], ["C", 0.0, 0.8333, 0.1223], ["C", 0.0, 0.3333, 0.1223], ["Si", 0.1667, 0.6667, 0.163], ["Si", 0.3333, 0.0, 0.163], ["Si", 0.1667, 0.1667, 0.163], ["Si", 0.3333, 0.5, 0.163], ["Si", 0.5, 0.8333, 0.163], ["Si", 0.5, 0.3333, 0.163], ["Si", 0.6667, 0.6667, 0.163], ["Si", 0.8333, 0.0, 0.163], ["Si", 0.6667, 0.1667, 0.163], ["Si", 0.8333, 0.5, 0.163], ["Si", 0.0, 0.8333, 0.163], ["Si", 0.0, 0.3333, 0.163], ["C", 1.0, 0.5, 0.1765], ["C", 0.1667, 0.8333, 0.1765], ["C", 0.0, 0.0, 0.1765], ["C", 0.1667, 0.3333, 0.1765], ["C", 0.3333, 0.6667, 0.1765], ["C", 0.3333, 0.1667, 0.1765], ["C", 0.5, 0.5, 0.1765], ["C", 0.6667, 0.8333, 0.1765], ["C", 0.5, 1.0, 0.1765], ["C", 0.6667, 0.3333, 0.1765], ["C", 0.8333, 0.6667, 0.1765], ["C", 0.8333, 0.1667, 0.1765], ["Si", 1.0, 0.5, 0.2174], ["Si", 0.1667, 0.8333, 0.2174], ["Si", 0.0, 0.0, 0.2174], ["Si", 0.1667, 0.3333, 0.2174], ["Si", 0.3333, 0.6667, 0.2174], ["Si", 0.3333, 0.1667, 0.2174], ["Si", 0.5, 0.5, 0.2174], ["Si", 0.6667, 0.8333, 0.2174], ["Si", 0.5, 1.0, 0.2174], ["Si", 0.6667, 0.3333, 0.2174], ["Si", 0.8333, 0.6667, 0.2174], ["Si", 0.8333, 0.1667, 0.2174], ["C", 0.1667, 0.6667, 0.231], ["C", 0.3333, 0.0, 0.231], ["C", 0.1667, 0.1667, 0.231], ["C", 0.3333, 0.5, 0.231], ["C", 0.5, 0.8333, 0.231], ["C", 0.5, 0.3333, 0.231], ["C", 0.6667, 0.6667, 0.231], ["C", 0.8333, 0.0, 0.231], ["C", 0.6667, 0.1667, 0.231], ["C", 0.8333, 0.5, 0.231], ["C", 0.0, 0.8333, 0.231], ["C", 0.0, 0.3333, 0.231], ["H", 0.1667, 0.6667, 0.2541], ["H", 0.3333, 0.0, 0.2541], ["H", 0.1667, 0.1667, 0.2541], ["H", 0.3333, 0.5, 0.2541], ["H", 0.5, 0.8333, 0.2541], ["H", 0.5, 0.3333, 0.2541], ["H", 0.6667, 0.6667, 0.2541], ["H", 0.8333, 0.0, 0.2541], ["H", 0.6667, 0.1667, 0.2541], ["H", 0.8333, 0.5, 0.2541], ["H", 0.0, 0.8333, 0.2541], ["H", 0.0, 0.3333, 0.2541], ["Er", 0.7966, 0.3207, 0.6528], ["Ga", 0.9971, 0.722, 0.6507], ["Ga", 0.3664, 0.9391, 0.8221], ["O", 0.1636, 0.6833, 0.6803], ["Er", 0.6471, 0.6772, 0.9366], ["O", 0.8662, 0.5512, 0.6723], ["Ga", 0.2711, 0.7809, 0.7612], ["Ga", 0.6017, 0.1372, 0.8658], ["Er", 0.2396, 0.1669, 0.8342], ["Ga", 0.9002, 0.1365, 0.8312], ["O", 0.9899, 0.994, 0.9663], ["O", 0.3022, 0.4447, 0.7337], ["O", 0.154, 0.329, 0.6252], ["O", 0.0934, 0.2657, 0.8119], ["O", 0.1709, 0.832, 0.8317], ["O", 0.4371, 0.8358, 0.8452], ["Ga", 0.528, 0.1718, 0.7037], ["O", 0.9547, 0.4525, 0.9027], ["O", 0.6487, 0.8407, 0.7596], ["O", 0.4966, 0.9992, 0.9629], ["O", 0.9246, 0.7756, 0.7851], ["O", 0.4285, 0.6763, 0.6795], ["O", 0.3448, 0.1654, 0.6286], ["N", 0.1728, 0.88, 0.7443], ["Ga", 0.2341, 0.2717, 0.7145], ["O", 0.0417, 0.8736, 0.6794], ["Er", 0.222, 0.7135, 0.8686], ["O", 0.3494, 0.5521, 0.8001], ["Ga", 0.8795, 0.2093, 0.7084], ["O", 0.5629, 0.1887, 0.7437], ["N", 0.3851, 0.6695, 0.8986], ["O", 0.6521, 0.3376, 0.625], ["O", 0.1566, 0.7766, 0.9063], ["Ga", 0.4143, 0.3277, 0.6556], ["Ga", 0.8915, 0.4265, 0.7559], ["O", 0.1553, 0.8115, 0.9634], ["Er", 0.023, 0.3424, 0.934], ["O", 0.7685, 0.0201, 0.8019], ["Ga", 0.1476, 0.1395, 0.9444], ["N", 0.0936, 0.5146, 0.8415], ["O", 0.3336, 0.6649, 0.6256], ["Er", 0.5189, 0.6587, 0.7272], ["N", 0.333, 0.3883, 0.856], ["Er", 0.5645, 0.3568, 0.7699], ["O", 0.3378, 0.1922, 0.7887], ["O", 0.6837, 0.8524, 0.9659], ["O", 0.8504, 0.6893, 0.6262], ["Er", 0.5406, 0.7752, 0.8116], ["O", 0.0075, 0.5051, 0.6278], ["O", 0.7166, 0.888, 0.9114], ["Er", 0.6447, 0.1717, 0.9332], ["Er", 0.338, 0.8189, 0.9358], ["Er", 0.8911, 0.9575, 0.7714], ["N", 0.7987, 0.2007, 0.8541], ["Er", 0.9671, 0.6432, 0.9326], ["O", 0.4974, 0.4553, 0.9122], ["Ga", 0.0591, 0.1649, 0.6523], ["O", 0.0025, 0.4986, 0.9633], ["O", 0.8369, 0.5198, 0.849], ["N", 0.424, 0.8973, 0.7869], ["O", 0.3124, 0.1483, 0.7196], ["O", 0.9001, 0.8634, 0.7306], ["Er", 0.154, 0.3893, 0.77], ["N", 0.6948, 0.7015, 0.6871], ["Ga", 0.9172, 0.4001, 0.8633], ["Ga", 0.5817, 0.689, 0.6544], ["O", 0.8225, 0.6753, 0.9638], ["O", 0.5291, 0.9895, 0.8956], ["Ga", 0.9647, 0.7456, 0.7475], ["O", 0.379, 0.7701, 0.7302], ["Ga", 0.2028, 0.9485, 0.7044], ["O", 0.5601, 0.3435, 0.6826], ["O", 0.6596, 0.828, 0.6275], ["O", 0.8513, 0.1822, 0.6274], ["Ga", 0.5557, 0.8339, 0.8821], ["O", 0.1662, 0.3204, 0.9645], ["N", 0.3225, 0.1712, 0.9594], ["O", 0.7816, 0.43, 0.7861], ["O", 0.0007, 0.037, 0.8433], ["O", 0.1716, 0.8427, 0.6275], ["N", 0.885, 0.5609, 0.7287], ["Ga", 0.3735, 0.4961, 0.8894], ["O", 0.3347, 0.6649, 0.9647], ["Ga", 0.4837, 0.3462, 0.9479], ["O", 0.7034, 0.1788, 0.6925], ["Ga", 0.3478, 0.9964, 0.6437], ["O", 0.6689, 0.7996, 0.8549], ["Er", 0.2048, 0.5073, 0.6564], ["O", 0.6265, 0.2822, 0.8916], ["N", 0.8301, 0.1701, 0.9591], ["Ga", 0.2249, 0.4518, 0.8325], ["Ga", 0.9984, 0.5509, 0.6992], ["O", 0.0128, 0.0143, 0.6279], ["N", 0.2362, 0.2935, 0.6742], ["O", 0.8069, 0.6784, 0.9024], ["O", 0.1004, 0.5833, 0.7705], ["Er", 0.6384, 0.0473, 0.7652], ["Er", 0.6621, 0.4844, 0.8765], ["O", 0.5015, 0.0051, 0.626], ["Ga", 0.7136, 0.5372, 0.7012], ["N", 0.0139, 0.1127, 0.9147], ["Er", 0.887, 0.9088, 0.8822], ["O", 0.9981, 0.3825, 0.6866], ["Ga", 0.8724, 0.8802, 0.692], ["O", 0.5972, 0.504, 0.7359], ["N", 0.8987, 0.2538, 0.7484], ["O", 0.1095, 0.154, 0.7504], ["N", 0.3767, 0.9859, 0.6841], ["N", 0.6525, 0.345, 0.9594], ["O", 0.4925, 0.4998, 0.6309], ["Er", 0.9803, 0.6245, 0.8127], ["O", 0.9261, 0.0803, 0.6861], ["Ga", 0.8449, 0.013, 0.9429], ["Ga", 0.3598, 0.7992, 0.6918], ["Ga", 0.2351, 0.078, 0.758], ["O", 0.4442, 0.1158, 0.8416], ["O", 0.496, 0.5085, 0.9667]]}, "structure_after_r2scan": {"lattice_angstrom": [[9.228, 5.328, 0.0], [-9.228, 5.328, 0.0], [0.0, 0.0, 46.331]], "sites_fractional": [["Si", 0.0023, 0.503, 0.592], ["Si", 0.1685, 0.8333, 0.5902], ["Si", 0.0039, 0.0031, 0.5933], ["Si", 0.1649, 0.3322, 0.5912], ["Si", 0.335, 0.6684, 0.5918], ["Si", 0.335, 0.1644, 0.5909], ["Si", 0.5028, 0.5037, 0.5923], ["Si", 0.6681, 0.8341, 0.593], ["Si", 0.5053, 0.0006, 0.5909], ["Si", 0.6641, 0.3341, 0.5913], ["Si", 0.8361, 0.6702, 0.5919], ["Si", 0.8357, 0.1693, 0.592], ["C", 0.1679, 0.6677, 0.5778], ["C", 0.3354, 0.9997, 0.5778], ["C", 0.1693, 0.1674, 0.5785], ["C", 0.3347, 0.5, 0.5788], ["C", 0.5026, 0.8336, 0.578], ["C", 0.4983, 0.3348, 0.5785], ["C", 0.6682, 0.6677, 0.5787], ["C", 0.8356, 0.0008, 0.5793], ["C", 0.6684, 0.1691, 0.5779], ["C", 0.8336, 0.501, 0.5786], ["C", 0.0027, 0.8363, 0.5784], ["C", 0.0018, 0.3362, 0.5779], ["Si", 0.1666, 0.6665, 0.5371], ["Si", 0.3334, 0.9997, 0.5369], ["Si", 0.1669, 0.1665, 0.5374], ["Si", 0.3337, 0.4999, 0.5375], ["Si", 0.5007, 0.8333, 0.5374], ["Si", 0.4993, 0.3338, 0.5372], ["Si", 0.6667, 0.6667, 0.5375], ["Si", 0.8336, 0.9998, 0.538], ["Si", 0.6673, 0.1671, 0.5372], ["Si", 0.8334, 0.4999, 0.5375], ["Si", 0.0002, 0.834, 0.5374], ["Si", 0.0002, 0.3341, 0.5373], ["C", 0.1667, 0.5, 0.5237], ["C", 0.3333, 0.8333, 0.5237], ["C", 0.1667, 1.0, 0.5237], ["C", 0.3333, 0.3333, 0.5237], ["C", 0.5, 0.6667, 0.5237], ["C", 0.5, 0.1667, 0.5237], ["C", 0.6667, 0.5, 0.5237], ["C", 0.8333, 0.8333, 0.5237], ["C", 0.6667, 1.0, 0.5237], ["C", 0.8333, 0.3333, 0.5237], ["C", 0.0, 0.6667, 0.5237], ["C", 0.0, 0.1667, 0.5237], ["Si", 0.1667, 0.5, 0.4828], ["Si", 0.3333, 0.8333, 0.4828], ["Si", 0.1667, 1.0, 0.4828], ["Si", 0.3333, 0.3333, 0.4828], ["Si", 0.5, 0.6667, 0.4828], ["Si", 0.5, 0.1667, 0.4828], ["Si", 0.6667, 0.5, 0.4828], ["Si", 0.8333, 0.8333, 0.4828], ["Si", 0.6667, 1.0, 0.4828], ["Si", 0.8333, 0.3333, 0.4828], ["Si", 0.0, 0.6667, 0.4828], ["Si", 0.0, 0.1667, 0.4828], ["C", 0.1667, 0.6667, 0.4692], ["C", 0.3333, 0.0, 0.4692], ["C", 0.1667, 0.1667, 0.4692], ["C", 0.3333, 0.5, 0.4692], ["C", 0.5, 0.8333, 0.4692], ["C", 0.5, 0.3333, 0.4692], ["C", 0.6667, 0.6667, 0.4692], ["C", 0.8333, 0.0, 0.4692], ["C", 0.6667, 0.1667, 0.4692], ["C", 0.8333, 0.5, 0.4692], ["C", 0.0, 0.8333, 0.4692], ["C", 0.0, 0.3333, 0.4692], ["Si", 0.1667, 0.6667, 0.4284], ["Si", 0.3333, 0.0, 0.4284], ["Si", 0.1667, 0.1667, 0.4284], ["Si", 0.3333, 0.5, 0.4284], ["Si", 0.5, 0.8333, 0.4284], ["Si", 0.5, 0.3333, 0.4284], ["Si", 0.6667, 0.6667, 0.4284], ["Si", 0.8333, 0.0, 0.4284], ["Si", 0.6667, 0.1667, 0.4284], ["Si", 0.8333, 0.5, 0.4284], ["Si", 0.0, 0.8333, 0.4284], ["Si", 0.0, 0.3333, 0.4284], ["C", 1.0, 0.5, 0.415], ["C", 0.1667, 0.8333, 0.415], ["C", 0.0, 0.0, 0.415], ["C", 0.1667, 0.3333, 0.415], ["C", 0.3333, 0.6667, 0.415], ["C", 0.3333, 0.1667, 0.415], ["C", 0.5, 0.5, 0.415], ["C", 0.6667, 0.8333, 0.415], ["C", 0.5, 1.0, 0.415], ["C", 0.6667, 0.3333, 0.415], ["C", 0.8333, 0.6667, 0.415], ["C", 0.8333, 0.1667, 0.415], ["Si", 1.0, 0.5, 0.3741], ["Si", 0.1667, 0.8333, 0.3741], ["Si", 0.0, 0.0, 0.3741], ["Si", 0.1667, 0.3333, 0.3741], ["Si", 0.3333, 0.6667, 0.3741], ["Si", 0.3333, 0.1667, 0.3741], ["Si", 0.5, 0.5, 0.3741], ["Si", 0.6667, 0.8333, 0.3741], ["Si", 0.5, 1.0, 0.3741], ["Si", 0.6667, 0.3333, 0.3741], ["Si", 0.8333, 0.6667, 0.3741], ["Si", 0.8333, 0.1667, 0.3741], ["C", 0.1667, 0.6667, 0.3605], ["C", 0.3333, 0.0, 0.3605], ["C", 0.1667, 0.1667, 0.3605], ["C", 0.3333, 0.5, 0.3605], ["C", 0.5, 0.8333, 0.3605], ["C", 0.5, 0.3333, 0.3605], ["C", 0.6667, 0.6667, 0.3605], ["C", 0.8333, 0.0, 0.3605], ["C", 0.6667, 0.1667, 0.3605], ["C", 0.8333, 0.5, 0.3605], ["C", 0.0, 0.8333, 0.3605], ["C", 0.0, 0.3333, 0.3605], ["H", 0.1667, 0.6667, 0.3374], ["H", 0.3333, 0.0, 0.3374], ["H", 0.1667, 0.1667, 0.3374], ["H", 0.3333, 0.5, 0.3374], ["H", 0.5, 0.8333, 0.3374], ["H", 0.5, 0.3333, 0.3374], ["H", 0.6667, 0.6667, 0.3374], ["H", 0.8333, 0.0, 0.3374], ["H", 0.6667, 0.1667, 0.3374], ["H", 0.8333, 0.5, 0.3374], ["H", 0.0, 0.8333, 0.3374], ["H", 0.0, 0.3333, 0.3374], ["Si", 0.0003, 0.4995, 0.9995], ["Si", 0.1652, 0.8293, 0.9991], ["Si", 0.9966, 0.9968, 0.0019], ["Si", 0.1649, 0.3312, 0.9999], ["Si", 0.3318, 0.6639, 0.9999], ["Si", 0.3289, 0.1656, 0.9977], ["Si", 0.4975, 0.5013, 0.0015], ["Si", 0.667, 0.8357, 0.0011], ["Si", 0.4974, 0.9987, 0.9993], ["Si", 0.6636, 0.3354, 0.9969], ["Si", 0.8303, 0.6669, 0.0002], ["Si", 0.8306, 0.167, 0.9979], ["C", 0.1655, 0.6649, 0.0136], ["C", 0.3308, 0.9995, 0.0121], ["C", 0.1648, 0.1649, 0.0134], ["C", 0.33, 0.4977, 0.0138], ["C", 0.4986, 0.8333, 0.0134], ["C", 0.4971, 0.3321, 0.0127], ["C", 0.6651, 0.6676, 0.0142], ["C", 0.8324, 0.0025, 0.0139], ["C", 0.6648, 0.1678, 0.0118], ["C", 0.832, 0.4994, 0.0123], ["C", 0.9993, 0.8312, 0.0135], ["C", 0.9979, 0.332, 0.0127], ["Si", 0.1663, 0.6663, 0.0541], ["Si", 0.3328, 0.0001, 0.0536], ["Si", 0.167, 0.1666, 0.0542], ["Si", 0.3323, 0.4993, 0.0544], ["Si", 0.4996, 0.8334, 0.0541], ["Si", 0.4993, 0.3323, 0.0537], ["Si", 0.6665, 0.6668, 0.0546], ["Si", 0.833, 0.0011, 0.0544], ["Si", 0.6665, 0.1672, 0.0534], ["Si", 0.8328, 0.4995, 0.0536], ["Si", 0.0002, 0.8325, 0.0543], ["Si", 0.9993, 0.3328, 0.0539], ["C", 0.1667, 0.5, 0.0678], ["C", 0.3333, 0.8333, 0.0678], ["C", 0.1667, 1.0, 0.0678], ["C", 0.3333, 0.3333, 0.0678], ["C", 0.5, 0.6667, 0.0678], ["C", 0.5, 0.1667, 0.0678], ["C", 0.6667, 0.5, 0.0678], ["C", 0.8333, 0.8333, 0.0678], ["C", 0.6667, 1.0, 0.0678], ["C", 0.8333, 0.3333, 0.0678], ["C", 0.0, 0.6667, 0.0678], ["C", 0.0, 0.1667, 0.0678], ["Si", 0.1667, 0.5, 0.1087], ["Si", 0.3333, 0.8333, 0.1087], ["Si", 0.1667, 1.0, 0.1087], ["Si", 0.3333, 0.3333, 0.1087], ["Si", 0.5, 0.6667, 0.1087], ["Si", 0.5, 0.1667, 0.1087], ["Si", 0.6667, 0.5, 0.1087], ["Si", 0.8333, 0.8333, 0.1087], ["Si", 0.6667, 1.0, 0.1087], ["Si", 0.8333, 0.3333, 0.1087], ["Si", 0.0, 0.6667, 0.1087], ["Si", 0.0, 0.1667, 0.1087], ["C", 0.1667, 0.6667, 0.1223], ["C", 0.3333, 0.0, 0.1223], ["C", 0.1667, 0.1667, 0.1223], ["C", 0.3333, 0.5, 0.1223], ["C", 0.5, 0.8333, 0.1223], ["C", 0.5, 0.3333, 0.1223], ["C", 0.6667, 0.6667, 0.1223], ["C", 0.8333, 0.0, 0.1223], ["C", 0.6667, 0.1667, 0.1223], ["C", 0.8333, 0.5, 0.1223], ["C", 0.0, 0.8333, 0.1223], ["C", 0.0, 0.3333, 0.1223], ["Si", 0.1667, 0.6667, 0.163], ["Si", 0.3333, 0.0, 0.163], ["Si", 0.1667, 0.1667, 0.163], ["Si", 0.3333, 0.5, 0.163], ["Si", 0.5, 0.8333, 0.163], ["Si", 0.5, 0.3333, 0.163], ["Si", 0.6667, 0.6667, 0.163], ["Si", 0.8333, 0.0, 0.163], ["Si", 0.6667, 0.1667, 0.163], ["Si", 0.8333, 0.5, 0.163], ["Si", 0.0, 0.8333, 0.163], ["Si", 0.0, 0.3333, 0.163], ["C", 1.0, 0.5, 0.1765], ["C", 0.1667, 0.8333, 0.1765], ["C", 0.0, 0.0, 0.1765], ["C", 0.1667, 0.3333, 0.1765], ["C", 0.3333, 0.6667, 0.1765], ["C", 0.3333, 0.1667, 0.1765], ["C", 0.5, 0.5, 0.1765], ["C", 0.6667, 0.8333, 0.1765], ["C", 0.5, 1.0, 0.1765], ["C", 0.6667, 0.3333, 0.1765], ["C", 0.8333, 0.6667, 0.1765], ["C", 0.8333, 0.1667, 0.1765], ["Si", 1.0, 0.5, 0.2174], ["Si", 0.1667, 0.8333, 0.2174], ["Si", 0.0, 0.0, 0.2174], ["Si", 0.1667, 0.3333, 0.2174], ["Si", 0.3333, 0.6667, 0.2174], ["Si", 0.3333, 0.1667, 0.2174], ["Si", 0.5, 0.5, 0.2174], ["Si", 0.6667, 0.8333, 0.2174], ["Si", 0.5, 1.0, 0.2174], ["Si", 0.6667, 0.3333, 0.2174], ["Si", 0.8333, 0.6667, 0.2174], ["Si", 0.8333, 0.1667, 0.2174], ["C", 0.1667, 0.6667, 0.231], ["C", 0.3333, 0.0, 0.231], ["C", 0.1667, 0.1667, 0.231], ["C", 0.3333, 0.5, 0.231], ["C", 0.5, 0.8333, 0.231], ["C", 0.5, 0.3333, 0.231], ["C", 0.6667, 0.6667, 0.231], ["C", 0.8333, 0.0, 0.231], ["C", 0.6667, 0.1667, 0.231], ["C", 0.8333, 0.5, 0.231], ["C", 0.0, 0.8333, 0.231], ["C", 0.0, 0.3333, 0.231], ["H", 0.1667, 0.6667, 0.2541], ["H", 0.3333, 0.0, 0.2541], ["H", 0.1667, 0.1667, 0.2541], ["H", 0.3333, 0.5, 0.2541], ["H", 0.5, 0.8333, 0.2541], ["H", 0.5, 0.3333, 0.2541], ["H", 0.6667, 0.6667, 0.2541], ["H", 0.8333, 0.0, 0.2541], ["H", 0.6667, 0.1667, 0.2541], ["H", 0.8333, 0.5, 0.2541], ["H", 0.0, 0.8333, 0.2541], ["H", 0.0, 0.3333, 0.2541], ["Er", 0.809, 0.3187, 0.6533], ["Ga", 0.0005, 0.6974, 0.6473], ["Ga", 0.3612, 0.9141, 0.8223], ["O", 0.1931, 0.6679, 0.6829], ["Er", 0.6594, 0.675, 0.9369], ["O", 0.8827, 0.5447, 0.6729], ["Ga", 0.2817, 0.7596, 0.7616], ["Ga", 0.5841, 0.1085, 0.8673], ["Er", 0.244, 0.1551, 0.8327], ["Ga", 0.8925, 0.1162, 0.8306], ["O", 0.9914, 0.994, 0.9663], ["O", 0.3207, 0.4348, 0.7348], ["O", 0.1553, 0.3239, 0.6269], ["O", 0.0781, 0.2607, 0.8137], ["O", 0.1676, 0.7936, 0.8314], ["O", 0.4411, 0.8228, 0.8463], ["Ga", 0.5637, 0.1499, 0.7012], ["O", 0.9016, 0.4271, 0.9044], ["O", 0.6572, 0.807, 0.7596], ["O", 0.4931, 0.993, 0.9634], ["O", 0.9269, 0.7345, 0.7859], ["O", 0.4562, 0.6716, 0.6804], ["O", 0.3464, 0.1537, 0.628], ["N", 0.1911, 0.866, 0.7456], ["Ga", 0.3295, 0.3088, 0.7099], ["O", 0.0634, 0.8563, 0.6805], ["Er", 0.2306, 0.6971, 0.8694], ["O", 0.3496, 0.5355, 0.8044], ["Ga", 0.9208, 0.2072, 0.7064], ["O", 0.5767, 0.1547, 0.7411], ["N", 0.3921, 0.6479, 0.8977], ["O", 0.646, 0.3341, 0.6268], ["O", 0.1637, 0.7471, 0.9076], ["Ga", 0.4773, 0.3289, 0.6495], ["Ga", 0.9225, 0.4186, 0.7552], ["O", 0.1634, 0.8139, 0.9636], ["Er", 0.0129, 0.3375, 0.9344], ["O", 0.7643, 0.9988, 0.8004], ["Ga", 0.147, 0.1422, 0.9441], ["N", 0.09, 0.4938, 0.847], ["O", 0.3305, 0.661, 0.6264], ["Er", 0.5375, 0.6474, 0.7264], ["N", 0.3142, 0.3529, 0.8573], ["Er", 0.585, 0.3251, 0.7666], ["O", 0.3731, 0.1871, 0.7881], ["O", 0.6833, 0.8455, 0.9657], ["O", 0.8465, 0.6838, 0.627], ["Er", 0.5355, 0.7512, 0.8146], ["O", 0.0039, 0.516, 0.6279], ["O", 0.7194, 0.8796, 0.9118], ["Er", 0.6408, 0.1603, 0.9346], ["Er", 0.3472, 0.8112, 0.9358], ["Er", 0.8893, 0.9134, 0.7769], ["N", 0.7861, 0.1696, 0.856], ["Er", 0.9832, 0.6551, 0.9363], ["O", 0.526, 0.457, 0.9112], ["Ga", 0.1144, 0.1655, 0.6534], ["O", 0.0032, 0.4961, 0.9636], ["O", 0.8259, 0.4878, 0.8481], ["N", 0.4294, 0.8718, 0.7886], ["O", 0.2967, 0.1326, 0.7229], ["O", 0.9212, 0.8565, 0.7331], ["Er", 0.1594, 0.3445, 0.7705], ["N", 0.7197, 0.697, 0.6887], ["Ga", 0.9077, 0.3703, 0.8634], ["Ga", 0.6165, 0.6883, 0.6544], ["O", 0.8262, 0.673, 0.9647], ["O", 0.5185, 0.9631, 0.898], ["Ga", 0.9839, 0.732, 0.748], ["O", 0.4188, 0.7822, 0.7313], ["Ga", 0.2216, 0.941, 0.7062], ["O", 0.5947, 0.3247, 0.6822], ["O", 0.6648, 0.8265, 0.6281], ["O", 0.8402, 0.1829, 0.6265], ["Ga", 0.5592, 0.8188, 0.8833], ["O", 0.1577, 0.3196, 0.9641], ["N", 0.3217, 0.1747, 0.9594], ["O", 0.7971, 0.4004, 0.7844], ["O", 0.0011, 0.0201, 0.842], ["O", 0.1745, 0.8359, 0.6272], ["N", 0.9025, 0.5488, 0.7285], ["Ga", 0.3912, 0.479, 0.8877], ["O", 0.3344, 0.6611, 0.9651], ["Ga", 0.4878, 0.3435, 0.9473], ["O", 0.7374, 0.1622, 0.6909], ["Ga", 0.3479, 0.9831, 0.6441], ["O", 0.6779, 0.7994, 0.8551], ["Er", 0.2393, 0.5038, 0.6579], ["O", 0.6001, 0.2434, 0.8939], ["N", 0.8291, 0.1663, 0.9594], ["Ga", 0.2158, 0.429, 0.8347], ["Ga", 0.0186, 0.5422, 0.6985], ["O", 0.0241, 0.0137, 0.6286], ["N", 0.3018, 0.3088, 0.6709], ["O", 0.8366, 0.6948, 0.9052], ["O", 0.1158, 0.569, 0.7719], ["Er", 0.6257, 0.9923, 0.7634], ["Er", 0.722, 0.4691, 0.8877], ["O", 0.5039, 0.0017, 0.626], ["Ga", 0.7368, 0.5288, 0.7018], ["N", 0.0096, 0.1125, 0.9149], ["Er", 0.8889, 0.9068, 0.8823], ["O", 0.0194, 0.3781, 0.683], ["Ga", 0.9041, 0.8751, 0.6937], ["O", 0.5881, 0.465, 0.7316], ["N", 0.9508, 0.2636, 0.7452], ["O", 0.0998, 0.1036, 0.77], ["N", 0.3925, 0.9778, 0.6845], ["N", 0.6528, 0.3372, 0.9595], ["O", 0.5115, 0.5056, 0.63], ["Er", 0.9813, 0.5918, 0.8136], ["O", 0.975, 0.0806, 0.6867], ["Ga", 0.8439, 0.0089, 0.9432], ["Ga", 0.385, 0.7941, 0.6922], ["Ga", 0.2409, 0.0597, 0.7612], ["O", 0.4212, 0.0825, 0.8435], ["O", 0.5021, 0.5082, 0.966]]}, "definitions": "The barrier for holes is the channel's valence edge less the insulator's, and that for electrons is the insulator's conduction edge less the channel's. By our own rule, the glass's valence edge passes over one filled level for every 20 anions, which in oxides usually puts it 0.2 to 0.7 eV under the highest, and with nitrogen can put it further. Its conduction edge passes over up to as many empty levels that are spread over fewer than ten atoms.", "run_times": ["r²SCAN and HSE06 on the channel's crystal in our DFT code (8 atoms): 8 s on 16 vCPUs (Intel Xeon).", "melt, quench and vibrations of the glass with PET-MAD, 6 runs (118 atoms): 2,318 to 2,436 s each on 4 vCPUs (AMD EPYC).", "r²SCAN relaxation of the glass in our DFT code, 6 runs (118 atoms): 229 to 570 s each on 16 vCPUs (AMD EPYC, Intel Xeon).", "levels of the glass in our DFT code, once with HSE06 and twice with dielectric-dependent PBE0, 6 runs (118 atoms): 442 to 750 s each on 16 vCPUs (AMD EPYC, Intel Xeon).", "melt and quench of the insulator on the channel with PET-MAD, 10 runs (285 atoms): 1,213 to 3,569 s each on 16 vCPUs (AMD EPYC).", "r²SCAN relaxation of the stack in our DFT code, 10 runs (381 atoms): 244 to 696 s each on 16 vCPUs (AMD EPYC, Intel Xeon)."]}